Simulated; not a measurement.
{"formula": "PuH2CP2O6", "space_group": "C2/m", "property": "effective masses", "method": {"name": "r²SCAN without spin–orbit coupling or phonons, as the bare bands' conductivity masses, averaged over each edge's carriers at 300 K", "program": "The DFT code and BoltzTraP2 26.3.1"}, "notes": ["A carrier's mass is the harmonic mean over directions.", "The distance to the next band is the least at one k-point, among the states within 0.1 eV of the edge.", "The masses are averaged over magnetic domains.", "A density-of-states mass is that of one band with both spins which would hold as many carriers.", "The moments are held in their order, which a real crystal may have lost at 300 K. Another order, even of nearly the same energy, can halve or double a heavy mass.", "Values are capped at 50 mₑ. A heavier mass is only rough, and the interpolation's noise can make it far too light.", "In reality an actinide's 5f bands are much changed by spin–orbit coupling and by correlation, which are left out, so the figures for any edge that is made of them are only a rough guide.", "Coordinates of k are in the reciprocal axes of the conventional cell.", "The remaining notes are on the crystal's structure and ground state.", "A partly filled 5f shell has several states in r²SCAN, and a calculation can end in one that is up to 0.1 eV per atom above the lowest, with another gap and another ranking of the magnetic orders.", "r²SCAN puts the filled 5f levels of plutonium too high and the empty ones too low, so the real gap may be much wider than r²SCAN's, as it was by 1.5 to 2 eV in our tests of three dioxides.", "r²SCAN can choose the wrong magnetic order, or give one to a crystal that really has none."], "caution": "Some of these results are doubtful; see the notes after them.", "values": {"electron_mass_mₑ": 34, "electron_masses_by_direction_mₑ": {"along a": 14, "normal to the ab plane": "over 50", "along b": "over 50"}, "electron_density_of_states_mass_mₑ": 14, "effective_density_of_conduction_states_at_300_K_per_cm3": 1.4e+21, "conduction_bottom_at": "zone-boundary point k = (0.5, 0.5, −0.5)", "distance_to_the_next_conduction_band_of_its_spin_eV": 0.0, "distance_to_the_conduction_bottom_of_the_other_spin_eV": 1.05, "hole_mass_mₑ": 11, "hole_masses_by_direction_mₑ": {"at 11° from c": 5.7, "at 11° from the normal to the bc plane": 14, "along b": 43}, "hole_density_of_states_mass_mₑ": 5.7, "effective_density_of_valence_states_at_300_K_per_cm3": 3.4e+20, "valence_top_at": "Γ", "distance_to_the_next_valence_band_of_its_spin_eV": 0.05, "distance_to_the_valence_top_of_the_other_spin_eV": 0.5}, "structure": {"cell": {"a": 8.258, "b": 13.754, "c": 5.399, "beta": 113.79}, "sites": [["Pu", "4g", 0, 0.2305, 0], ["H", "4i", 0.0942, 0, 0.7581], ["H", "4i", 0.3181, 0, 0.9844], ["C", "4i", 0.2296, 0, 0.7691], ["P", "8j", 0.2429, 0.3846, 0.3641], ["O", "8j", 0.0482, 0.3602, 0.2862], ["O", "8j", 0.1434, 0.12, 0.3329], ["O", "8j", 0.2015, 0.1922, 0.7982]], "relaxed_in": "r²SCAN", "starting_structure": "a calculated one from the Materials Project"}, "ground_state": {"method": "r²SCAN", "program": "dft", "energy_above_hull_meV_per_atom": 67, "magnetic_order": "ferromagnetic", "kind_of_order_is_decided_in_this_method": false}, "notes_on_the_results": {"notes": ["Electrons, whose edge lies at the zone-boundary point k = (0.5, 0.5, −0.5): 14.0 mₑ along a, 65 normal to the ab plane and 760 along b, with a harmonic mean of 34.1. Their density-of-states mass, that of one band with both spins which would hold as many carriers as all their valleys do, is 14.5 mₑ. At the edge's own wavevector, the next band of its spin lies 0.12 eV higher. Among the states within 0.1 eV of the edge, that vertical distance falls to zero. The other spin's edge lies about 1.05 eV higher.", "HSE06 puts the valence top at zone-boundary point k = (0, 1, 0), so the holes' masses may differ from these.", "The gap of these bands, 1.46 eV, is well under HSE06's, 3.07, so their edges may be other states than the real ones, or have other shapes.", "The remaining notes are on the crystal's structure and ground state.", "The ground state's moments on plutonium are the spins alone, without the orbital moments that spin–orbit coupling brings. The real moments on plutonium, and their order, may be quite different, or they may vanish.", "The magnetic order is undecided, since the lowest states are too close to rank with confidence.", "The gap depends on the order: in r²SCAN and on the same k-points, another state, with opposed spins and no net moment, has a gap that is 0.13 eV wider.", "A distortion to a lower symmetry strains the crystal by up to 1.0% and shifts atoms by up to 0.06 Å, which is averaged out in the structure that is given."], "on_the_method": {"known_error": "We have no test on magnets or on bands as narrow as its electrons' and holes', whose masses depend strongly on the functional, and whose real carriers often hop as small polarons."}}, "run_times": {"this_property": ["r²SCAN single point with band energies, 5 runs (24 atoms, 175 k-points, spin-polarised): from 94 s (bands at 1 k-point) to 3.0 min (bands at 302 k-points) on 16 vCPUs (AMD EPYC), summing to 12 min.", "BoltzTraP2, band interpolation and Boltzmann transport (24 atoms, 12 bands, 363 irreducible k-points): 6 s on 4 vCPUs (Intel Xeon).", "Together these used 3.1 vCPU-hours."]}}